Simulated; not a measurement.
{"formula": "Ba4CaTi5O15", "space_group": "P4/mmm", "property": "orbital make-up of the electronic states", "method": {"name": "r²SCAN, with Löwdin's projections of the states", "program": "our DFT code", "known_error": "In our tests on 61 crystals, our DFT code and VASP agreed within 0.05 eV on a centre and 1 point on a share nine times in ten, but another choice of orbitals often changes a share by 10 to 60% of itself, and typically moves a centre by 0.1 eV, or by 0.3 for an early metal's d and 0.7 for a metal's p."}, "notes": ["Our DFT code projects the states on free atoms' orbitals, made orthogonal by Löwdin's method, and our own script averages over energy, so counts and shares are approximate.", "A shell's centre is the mean energy of the middle 80% of its filled states, over all its element's atoms, and its marks are the means around their 10% and 90% points. Its count includes its share of the bonds, so a formally empty shell has one too.", "What a shell has below the lowest energy that is counted, as in the 2s bands of N, O and F, is left out, so its count can be short.", "Energies are from the valence-band top, and states are counted down to −12 eV, or −17 for Ba 5p. A shell may have gaps between its marks, so its centre is a mean and needn't be a level. Weight in a distant band can pull a mark far out, and the centre too.", "The shares of the highest filled and the lowest empty state are means over any states that are degenerate with them. Those within 0.3 eV can differ, since a flatter band nearby can outweigh that state.", "The rest of the states lies in shells that aren't named, such as most elements' outer s, or in no orbital, as between the atoms. Most metals' empty p shells aren't projected on, so their neighbours' counts and shares take in part of that weight.", "The empty d shells of Ba and Ca are projected on for the shares, and not for the counts.", "The d shells of Ba and Ca are wide enough to take in part of the neighbours' states, so their weight in the filled states can be too high.", "These states are calculated without spin–orbit coupling, which would split Ba 5p.", "The remaining notes are on the crystal's structure and ground state.", "The gap in r²SCAN is typically 20 to 30% too narrow, by our tests."], "values": {"filled_shells": {"Ba 5p": {"electrons_per_atom": 5.9, "centre_eV": -10.07, "lower_mark_eV": -10.4, "upper_mark_eV": -7.9}, "Ti 3d": {"electrons_per_atom": 2.0, "centre_eV": -3.12, "lower_mark_eV": -4.2, "upper_mark_eV": -1.6}, "O 2p": {"electrons_per_atom": 5.1, "centre_eV": -2.11, "lower_mark_eV": -4.0, "upper_mark_eV": -0.6}}, "shares_within_0.3_eV_of_the_valence_band_top_percent": {"O 2p": 97, "Ba 5d": 1, "the rest": 1}, "shares_within_0.3_eV_of_the_conduction_band_bottom_percent": {"Ti 3d": 94, "O 2p": 3, "Ba 5d": 2}, "shares_of_the_highest_filled_state_percent": {"O 2p": 99, "the rest": 1}, "shares_of_the_lowest_empty_state_percent": {"Ti 3d": 96, "Ba 5d": 4}}, "structure": {"cell": {"a": 3.967, "c": 19.827}, "sites": [["Ba", "2g", 0, 0, 0.196], ["Ba", "2g", 0, 0, 0.3988], ["Ca", "1a", 0, 0, 0], ["Ti", "1d", 0.5, 0.5, 0.5], ["Ti", "2h", 0.5, 0.5, 0.095], ["Ti", "2h", 0.5, 0.5, 0.2975], ["O", "1c", 0.5, 0.5, 0], ["O", "2e", 0, 0.5, 0.5], ["O", "2h", 0.5, 0.5, 0.1966], ["O", "2h", 0.5, 0.5, 0.3988], ["O", "4i", 0, 0.5, 0.0925], ["O", "4i", 0, 0.5, 0.2974]], "relaxed_in": "r²SCAN", "starting_structure": "a calculated one from the Materials Project"}, "ground_state": {"method": "r²SCAN", "program": "our DFT code", "energy_above_hull_meV_per_atom": 22, "magnetic_order": "none"}, "notes_on_the_results": {"notes": ["The highest energy at which Ba 5p holds most of the states is −9.69 eV, and the next band begins 5.05 eV above that."]}, "run_times": {"this_property": ["Our DFT code, r²SCAN single point with density of states, 2 runs (25 atoms, 147 k-points, 588-point k-mesh for the density of states): 27 to 33 s each on 16 vCPUs (AMD EPYC).", "Of these, the runs added for the analysis of the shells (methods run: r²SCAN) used 7.2 vCPU-minutes.", "Of these, the runs added for the analysis of the band edges (methods run: r²SCAN) used 8.8 vCPU-minutes.", "A calculation may also rest on runs that weren't added for it."]}}